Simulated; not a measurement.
{"formula": "Nb4WMo5", "space_group": "P4/mmm", "property": "orbital make-up of the electronic states", "method": {"name": "r²SCAN, with Löwdin's projections of the states", "program": "our DFT code", "known_error": "In our tests on 61 crystals, our DFT code and VASP agreed within 0.05 eV on a centre and 1 point on a share nine times in ten, but another choice of orbitals often changes a share by 10 to 60% of itself, and typically moves a centre by 0.1 eV, or by 0.3 for an early metal's d and 0.7 for a metal's p."}, "notes": ["Our DFT code projects the states on free atoms' orbitals, made orthogonal by Löwdin's method, and our own script averages over energy, so counts and shares are approximate.", "A shell's centre is the mean energy of the middle 80% of its filled states, over all its element's atoms, and its marks are the means around their 10% and 90% points. Its count includes its share of the bonds, so a formally empty shell has one too.", "Energies are from the Fermi level, and states are counted down to −17 eV. A shell may have gaps between its marks, so its centre is a mean and needn't be a level. Weight in a distant band can pull a mark far out, and the centre too.", "Densities of states are of both spins, and are converged to about 5%, except beside narrow peaks and in dips. Those at the Fermi level are averaged over about 0.1 eV, so beside a steep edge they take in its tail.", "The rest of the states lies in shells that aren't named, such as most elements' outer s, or in no orbital, as between the atoms. Most metals' empty p shells aren't projected on, so their neighbours' counts and shares take in part of that weight.", "These states are calculated without spin–orbit coupling, which would split W 5d."], "structure": {"cell": {"a": 3.205, "c": 16.051}, "sites": [["Nb", "2g", 0, 0, 0.1986], ["Nb", "2g", 0, 0, 0.3994], ["W", "1a", 0, 0, 0], ["Mo", "1d", 0.5, 0.5, 0.5], ["Mo", "2h", 0.5, 0.5, 0.0968], ["Mo", "2h", 0.5, 0.5, 0.2984]], "relaxed_in": "r²SCAN", "starting_structure": "a calculated one from the Alexandria database"}, "values": {"filled_shells": {"Nb 4d": {"electrons_per_atom": 4.1, "centre_eV": -2.18, "lower_mark_eV": -3.9, "upper_mark_eV": -0.6}, "W 5d": {"electrons_per_atom": 4.8, "centre_eV": -2.74, "lower_mark_eV": -4.5, "upper_mark_eV": -0.9}, "Mo 4d": {"electrons_per_atom": 5.2, "centre_eV": -2.19, "lower_mark_eV": -4.0, "upper_mark_eV": -0.6}}, "states_at_the_fermi_level_per_eV_per_atom": 0.55, "mean_states_per_eV_per_atom_in_ranges_from_the_fermi_level": {"−1.5 to 0 eV": 1.15, "−0.3 to 0 eV": 0.59, "0 to 0.3 eV": 0.49, "0 to 1.5 eV": 0.51}, "shares_at_the_fermi_level_percent": {"Mo 4d": 49, "Nb 4d": 28, "W 5d": 5, "the rest": 19}, "states_at_the_fermi_level_per_eV_per_atom_of_its_element": {"Nb 4d": 0.38, "W 5d": 0.25, "Mo 4d": 0.54}}, "ground_state": {"method": "r²SCAN", "program": "our DFT code", "energy_above_hull_meV_per_atom": 9, "magnetic_order": "none"}, "notes_on_the_results": {"notes": ["Within 1.5 eV of the Fermi level the density of states, per eV and atom and averaged over about 0.1 eV, is highest (1.75) at −0.95 eV. Within 1.5 eV of the Fermi level it is lowest (0.36) at +0.95 eV."]}, "run_times": {"this_property": ["Our DFT code, r²SCAN single point with density of states (10 atoms, 363 k-points, 1,600-point k-mesh for the density of states): 19 s on 16 vCPUs (AMD EPYC)."]}}